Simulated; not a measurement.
{"formula": "InCrO3", "space_group": "Pnma", "property": "a calculation that gave no result", "of": {"calculation": "magnetocrystalline anisotropy", "settings": {"functional": "r2SCAN", "self-consistent": false}}, "method": {"name": "magnetocrystalline anisotropy, for the crystal as relaxed in r²SCAN+U (U = 1 eV on Cr)", "program": "dft"}, "notes": ["The remaining notes are on the crystal's structure and ground state.", "In our tests on oxides, the gap in r²SCAN with a U missed measured ones by 0.5 eV on average, and was about as often too wide as too narrow.", "r²SCAN+U can choose the wrong magnetic order, or give one to a crystal that really has none."], "structure": {"cell": {"a": 5.37, "b": 7.572, "c": 5.172}, "sites": [["In", "4c", 0.0612, 0.25, 0.4794], ["Cr", "4a", 0, 0, 0], ["O", "4c", 0.4415, 0.25, 0.6255], ["O", "8d", 0.1955, 0.5665, 0.6918]], "relaxed_in": "r²SCAN+U (U = 1 eV on Cr)", "starting_structure": "a calculated one from the Materials Project"}, "ground_state": {"method": "r²SCAN+U", "program": "dft", "energy_above_hull_meV_per_atom": 39, "magnetic_order": "antiferromagnetic"}, "notes_on_the_results": {"notes": ["The anisotropy is not settled, since spin–orbit coupling cants the spins or mixes the levels too strongly for second variation to hold. Second variation gives K = 0.103 MJ/m³, which isn't given as a value. Spin–orbit coupling is added to the collinear state by second variation. In r²SCAN the spin moments within atomic spheres are Cr ±2.39 μB. This calculation leaves out the U, so its moments and gap differ from the ground state's. Without spin–orbit coupling, and on a rough k-mesh, the gap is about 1.6 eV. The finest k-mesh has 432 points, with 121 empty bands and a smearing of 0.05 eV."]}, "run_times": {"this_calculation": ["r²SCAN single point with force-theorem magnetic anisotropy, 2 runs (20 atoms, 54 k-points, spin-polarised): 27 s and 83 s (432-point k-mesh for the non-self-consistent bands) on 16 vCPUs (AMD EPYC).", "pymatgen, Ewald sums of magnetic dipoles: 1 s on 4 vCPUs (AMD EPYC).", "Together these used 29 vCPU-minutes."]}}